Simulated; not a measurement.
{"formula": "GaGeAt", "space_group": "Cmcm", "property": "spin–orbit splittings at the band edges", "method": {"name": "r²SCAN with spin–orbit coupling", "program": "dft", "known_error": "In our tests on 11 semiconductors with no atom heavier than tellurium, r²SCAN's split-off energies were typically 5% under the measured ones (in Carrier and Wei, arXiv:cond-mat/0403409), while its gaps are usually too narrow, and its spin splittings have had only one test against measurement (Sakano et al., arXiv:1205.3005)."}, "notes": ["The bands, and so the gap, were made self-consistent with spin–orbit coupling, with no atom moved.", "The crystal has an inversion, which with time reversal keeps every level twofold, so no band's spins are split.", "Coordinates of k are in the reciprocal axes of the conventional cell.", "The remaining notes are on the crystal's structure and ground state.", "Nearly all the compounds of At from which the hull is built are copies of like elements' compounds, so a missing competing phase is likelier than usual.", "Spin–orbit coupling, left out unless a result names it, is strong in At. In our r²SCAN tests it raised four astatides' formation energies by 0.2 eV per At atom, lowered KAtF₄'s by as much, and narrowed the astatides' gaps by up to 0.9 eV.", "The ground state's two gaps alone don't show whether spin–orbit coupling has inverted the bands."], "caution": "Some of these results are doubtful; see the notes after them.", "values": {"r²SCAN_gap_without_the_coupling_eV": 0.08, "r²SCAN_gap_with_the_coupling_eV": 0.06, "valence_top_at": "near k = (0, 1, 0.02)", "conduction_bottom_at": "zone-boundary point k = (0, 1, 0)", "valence_spin_splitting_meV": 0, "valence_spin_splitting_coefficient_α_eV_Å": 0, "conduction_spin_splitting_meV": 0, "conduction_spin_splitting_coefficient_α_eV_Å": 0}, "structure": {"cell": {"a": 4.273, "b": 21.434, "c": 4.077}, "sites": [["Ga", "4c", 0, 0.0885, 0.25], ["Ge", "4c", 0, 0.5333, 0.25], ["At", "4c", 0, 0.8215, 0.25]], "relaxed_in": "r²SCAN+rVV10", "starting_structure": "a guess, made by putting other elements into another crystal's structure, with its cell estimated from like compounds, by learned potentials and a fit to DFT's volumes"}, "ground_state": {"method": "r²SCAN+rVV10", "program": "dft", "energy_above_hull_meV_per_atom": 0, "magnetic_order": "none"}, "notes_on_the_results": {"notes": ["In so narrow a gap the coupling may have inverted the bands, which this calculation doesn't check.", "Without the coupling, neither edge is a threefold level that lies clear of the other bands, so no split-off energy is given.", "The remaining notes are on the crystal's structure and ground state.", "In r²SCAN+rVV10, a gap as narrow as this crystal's is often half the real one, or less."]}, "run_times": {"this_property": ["r²SCAN single point, 2 runs (6 atoms): 11 s (60 k-points) and 48 s (480 k-points) on 4 vCPUs (Intel Xeon).", "r²SCAN single point with band energies (6 atoms, 270 k-points, bands at 220 k-points): 14 s on 16 vCPUs (Intel Xeon).", "r²SCAN single point with band energies (6 atoms, 270 k-points, bands at 23 k-points): 29 s on 4 vCPUs (Intel Xeon).", "r²SCAN+SOC single point with band energies (6 atoms, 144 k-points, with a search for the band edges over many further k-points): 3.2 min on 16 vCPUs (Intel Xeon).", "Together these used 60 vCPU-minutes."]}}